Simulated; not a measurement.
{"step": "SiH3F* → SiH3* + F*", "face": "NiSi(010)", "about": "Part of a network of reactions for the thermal atomic layer deposition of NiSi on itself. The slab was cut from the crystal at rev-vdW-DF2's lattice (a = 5.156, b = 3.364, c = 5.600 Å), and is 6.7 Å thick, with its lowest 40% of atoms held and Ni and Si outermost. In rev-vdW-DF2 its surface energy is 16% above that of the lowest face that was tried, (111), at chemical potentials midway between those of the film's equilibria with its two neighbouring solids. In rev-vdW-DF2's tests of this slab with Cl, CO and an adatom, a finer k-mesh than the energies' moved an energy of adsorption by up to 0.01 eV (0.9%), a wider cell (where the site was the same) by 0.05 eV (3.9%), and more held layers by 0.03 eV (2.3%), where the percentages are of those energies' mean size. Large adsorbates in the wide cell also shift the top atoms sideways, by up to 0.5 Å, which those tests don't cover. ", "method": "Plane-wave PAW DFT in our DFT code. rev-vdW-DF2 made the structures and vibrations, from starts that learned potentials proposed, and r²SCAN+rVV10, optB88-vdW and RPBE are single points on those structures. optB88-vdW is close kin to rev-vdW-DF2, so their agreement shows little, and RPBE has no dispersion, so it binds large fragments too weakly. A star marks what is adsorbed. Each fragment is alone in its cell on a clean face, where a film that grows is crowded and rough. Energies are electronic, with no zero-point energy unless they say so. The slab is Ni40Si40, with its lowest 32 atoms held, in a cell of 1.16 nm² by 22.5 Å, with a dipole correction. Its k-mesh is 2×2 shifted for structures and 3×3 shifted for energies, which are extrapolated from a Gaussian smearing of 0.2 eV. Each energy had a search for lower electronic states. rev-vdW-DF2's also tested for a magnet, and the other methods have spin only where it found one. Wavenumbers are with the slab held still, so by the reduced mass the stretch of a bond to one of its atoms is too low, by up to about half where that atom is much the lighter. Reactants and products are each at their lowest found, and apart, from runs that aren't among those timed here. For a metal complex that any cycle doses, a whole silane, H2, O2, O3 and N2O, that is only among the forms in which it lands from the gas. Free molecules and solids were relaxed in rev-vdW-DF2 too, in cells and meshes of their own, and each method has one cutoff for them and the slab. Atoms count as bonded within 1.22 times the sum of their covalent radii plus 0.1 Å, and hollows of different stacking aren't told apart.", "search": "The learned potential PET-MAD began 18 scans and 40 guesses with the bonds half made, and refined the lowest, which it also tried at 24 other places. Another learned potential climbed from 32 copies of the lowest tops. DFT tried 4 of the lowest paths, and a lower one may exist. Moves between sites and conformers are taken to be faster than the step. One calculator jumped between all these structures, which is the likely cause of any warning on its trajectory's energy.", "known_errors": ["Against 15 barriers of small molecules on Ru, Rh, Ir and NiAl, derived from measurements (three are those of functionals that match molecular beams, one of them RPBE), the mean absolute error was 0.41 eV (46% of the mean size) in rev-vdW-DF2, 0.50 (55%) in r²SCAN+rVV10, 0.35 (39%) in optB88-vdW and 0.16 (18%) in RPBE. On average rev-vdW-DF2 put the 7 from the gas 0.56 eV (77%) too low, the 5 splittings on the surface 0.29 eV (31%) too low and the 3 recombinations 0.28 eV (22%) too high. In rev-vdW-DF2, 29 differences between them of over 0.2 eV (0.87 on average) were 58% off, and 86% had the right sign. So rev-vdW-DF2 missed our pass mark (0.2 eV and 25%, with differences under 50% off and 85% right in sign). RPBE met it. Trends between faces are barely tested. No measured case had a halogen, a precursor or a large ligand, or was on Mo or a silicide.", "A random 162 steps were searched again on PET-MAD alone, about three times as hard and from another seed. In rev-vdW-DF2 its top was over 0.1 eV lower (about 14% of a typical barrier) in 24, and that much higher in 11. Only 10 of the lower ones were converged saddles that lead to the products, and those were at most 0.5 eV lower.", "As a test of the program alone, VASP made r²SCAN+rVV10 single points on the same structures for 1099 steps of smaller fragments without spin. Its barriers differed from our DFT code's by a mean 0.004 eV (0.6% of their mean size), and by at most 0.03."], "outcome": "The top is a saddle that was converged on DFT's forces, with a negative curvature along its mode. DFT relaxations from its two sides gave the structures before and after it. Those could stop at 0.05 eV/Å, so either may be a shelf and no true minimum.", "top_above_the_reactants_eV": {"rev-vdW-DF2": 0.62, "r²SCAN+rVV10": 0.64, "optB88-vdW": 0.64, "RPBE": 0.75, "range": "0.13 eV, 20% of their mean size (0.02 eV without RPBE)"}, "top_above_the_free_molecule_eV": {"rev-vdW-DF2": -0.28, "r²SCAN+rVV10": -0.47, "optB88-vdW": -0.14, "RPBE": 0.45, "range": "0.92 eV, 275% of their mean size (0.33 eV without RPBE)", "signs": "differ, but only by RPBE's"}, "reaction_energy_eV": {"rev-vdW-DF2": -0.46, "r²SCAN+rVV10": -0.56, "optB88-vdW": -0.5, "RPBE": -0.43, "range": "0.13 eV, 27% of their mean size (0.10 eV without RPBE)", "signs": "agree"}, "rates": {"about": "By transition-state theory, at kT/h over the highest in free energy of the top and the two sides, with no tunnelling, diffusion or count of equivalent paths. Where two fragments meet, a constant is per site, and is to be multiplied by both coverages. The adsorbate's atoms vibrate harmonically on a rigid slab, with imaginary modes and those under 50 cm⁻¹ raised to that, which understates the entropy of what is loosely bound.", "°C": [200, 300, 400], "forward": {"rev-vdW-DF2_zero_point_change_to_the_top_eV": -0.07, "rev-vdW-DF2_prefactor_over_the_top_at_300_°C_per_s": "2.9e+12", "log10_rate_constant_per_s": {"rev-vdW-DF2": [6.5, 7.6, 8.4], "r²SCAN+rVV10": [6.3, 7.4, 8.2], "optB88-vdW": [6.2, 7.4, 8.2], "RPBE": [5.1, 6.4, 7.4], "range": [1.4, 1.2, 1.0], "range_without_RPBE": [0.3, 0.2, 0.2]}}, "backward": {"rev-vdW-DF2_zero_point_change_to_the_top_eV": -0.05, "rev-vdW-DF2_prefactor_over_the_top_at_300_°C_per_s": "2.0e+12", "log10_rate_constant_per_s": {"rev-vdW-DF2": [1.3, 3.2, 4.6], "r²SCAN+rVV10": [-0.1, 2.1, 3.6], "optB88-vdW": [0.5, 2.6, 4.1], "RPBE": [0.1, 2.3, 3.8], "range": [1.4, 1.1, 1.0], "range_without_RPBE": [1.4, 1.1, 1.0]}}, "from_the_gas": {"about": "Of an ideal gas that is trapped at every collision, and then either leaves or takes this step, on 15 sites a nm².", "collisions_per_site_and_s_at_10_Pa": [11000.0, 10000.0, 9600.0], "log10_chance_per_collision": {"rev-vdW-DF2": [-0.9, -1.4, -1.6], "r²SCAN+rVV10": [0.0, -0.2, -0.4], "optB88-vdW": [-2.4, -2.6, -2.7], "RPBE": [-8.6, -7.7, -7.1], "range": [8.6, 7.5, 6.7], "range_without_RPBE": [2.4, 2.4, 2.3]}}}, "in_rev-vdW-DF2": {"apart": {"SiH3F*": "Si to 2 Ni; H to 1 Ni (×2)", "F*": "F to 1 Si", "SiH3*": "Si to 1 Ni and 1 Si; H to 1 Ni"}, "along_the_path": {"before": {"eV_against_the_top_on_the_structures_mesh": -0.65, "parting_F1–Si2_Å": 1.62, "bonded": "Si to 2 Ni; H to 1 Ni (×2)"}, "top": {"eV_against_the_top_on_the_structures_mesh": 0.0, "parting_F1–Si2_Å": 1.98, "bonded": "F to 1 Si; Si to 2 Ni and 1 Si; H to 1 Ni (×2)"}, "after": {"eV_against_the_top_on_the_structures_mesh": -0.87, "parting_F1–Si2_Å": 3.23, "bonded": "F to 1 Si; Si to 2 Ni and 1 Si; H to 1 Ni"}}, "at_the_top": {"bonds_to_the_slab_Å": {"F1–Si(s)": [1.81], "Si2–Ni(s)": [2.25, 2.29], "Si2–Si(s)": [2.92], "H4–Ni(s)": [1.57], "H5–Ni(s)": [1.76]}, "own_bonds_Å": {"F1–Si2": 1.98, "Si2–H3": 1.49, "Si2–H4": 1.76, "Si2–H5": 1.61}, "bader_charge_e": -0.46, "bader_charges_e": {"F1": -0.91, "Si2": 1.98, "H3": -0.61, "H4": -0.37, "H5": -0.55}, "work_function_eV": {"clean": 5.01, "with_it": 4.72}, "d_band_centre_of_the_bonded_atoms_when_clean_eV": -1.77, "largest_move_of_a_slab_atom_Å": 0.28, "wavenumbers_cm-1": "130i 126 181 185 265 377 387 492 575 729 940 1047 1557 1612 2163", "structure_Å": "F1 0.00 0.00 1.53; Si2 1.46 -1.32 1.79; H3 1.05 -1.34 3.22; H4 1.92 -3.02 1.75; H5 2.67 -0.25 1.78; Si(s) 0.40 0.62 -0.12; Ni(s) 1.79 -2.86 0.19; Ni(s) 2.53 -0.33 0.03"}}, "doubts": ["Some of these results are doubtful; see the notes after them."], "notes_on_the_results": {"doubts": ["SiH3* has a pose 0.10 eV lower in rev-vdW-DF2 that counts as broken, though its Si–H distance is only 2.08 Å, so its energy depends on where a bond is taken to end."]}, "run_times": ["a search for a fragment's poses with the learned potential PET-MAD (85 atoms): 480 s on 16 vCPUs (Intel Xeon).", "a search for a step's saddles with the learned potential PET-MAD (85 atoms): 1,152 s on 16 vCPUs (Intel Xeon).", "rev-vdW-DF2 search for a saddle and its ends in our DFT code, with the learned potential PET-MAD choosing the steps, 2 runs (85 atoms): 445 to 1,216 s each on 16 vCPUs (AMD EPYC, Intel Xeon).", "rev-vdW-DF2 relaxation of a slab in our DFT code (80 atoms): 40 s on 16 vCPUs (Intel Xeon).", "rev-vdW-DF2 single point on a slab in our DFT code, with a search for lower electronic states, 3 runs (80 to 85 atoms): 25 to 380 s each on 16 vCPUs (AMD EPYC, Intel Xeon).", "r²SCAN+rVV10 single point on a slab in our DFT code, with a search for lower electronic states, 2 runs (80 to 85 atoms): 135 to 243 s each on 16 vCPUs (AMD EPYC, Intel Xeon).", "optB88-vdW single point on a slab in our DFT code, with a search for lower electronic states, 2 runs (80 to 85 atoms): 45 to 48 s each on 16 vCPUs (AMD EPYC, Intel Xeon).", "RPBE single point on a slab in our DFT code, with a search for lower electronic states, 2 runs (80 to 85 atoms): 28 to 43 s each on 16 vCPUs (AMD EPYC).", "searches for saddles and their ends with a learned potential, and not DFT (85 atoms): 20 s on one shared H100.", "rev-vdW-DF2 force constants of an adsorbate by finite differences in our DFT code (85 atoms): 479 s on 16 vCPUs (AMD EPYC)."]}